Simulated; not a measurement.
{"formula": "YMnRh2", "space_group": "Fm-3m", "property": "optical response and colour of a metal", "method": {"name": "r²SCAN", "program": "dft", "known_error": "In our tests on 21 metals, its reflectance near 633 nm missed the measured one by 4 percentage points in the median, but by 19 to 28 in copper, TiN and AuAl₂, and in an earlier test by 38 in VN."}, "notes": ["The spectrum is that of independent particles, without local fields or spin–orbit coupling. The free electrons' damping isn't calculated, but taken as 0.1 eV. The transitions between bands are smeared by 0.1 eV, and their lifetimes, which would smooth peaks and dips, are left out.", "A reflectance is a flat surface's at normal incidence, and the colour is that of its mirror reflection in daylight. They and ε are means over polarisations. The film is free-standing and has that mean ε, and the sunlight is AM1.5G. The sphere is far smaller than the wavelength, and a value for a range is a mean over photon energy.", "These are the figures of the magnetic order that is given, and can change much with that order. The plasma energy and colour can be far off if the moments are false.", "The lowest plasmon is taken as the first energy at which ε₁ rises through zero with an ε₂ under 2, or under 5 if that zero is sharp. The strongest peak of energy loss can lie far higher. Over 8 eV ε₁ often grazes zero, so the plasmon can be many eV wide, and another zero could have counted. Its energy hasn't been tested against measurement.", "The remaining notes are on the crystal's structure and ground state.", "r²SCAN can give a metal moments that are too large, or that the real one lacks, and can choose the wrong order."], "structure": {"cell": {"a": 6.47}, "sites": [["Y", "4a", 0, 0, 0], ["Mn", "4b", 0.5, 0.5, 0.5], ["Rh", "8c", 0.25, 0.25, 0.25]], "relaxed_in": "r²SCAN", "starting_structure": "a calculated one from the Alexandria database"}, "values": {"unscreened_plasma_energy_of_free_electrons_eV": 4.55, "lowest_plasmon_eV": 12.25, "interband_onset_eV": null, "reflectance_percent": {"450 nm": 46, "550 nm": 51, "633 nm": 57, "650 nm": 58}, "permittivity_at_633_nm": {"ε1": -4.0, "ε2": 19}, "interband_ε2": {"0.5 eV": 23, "0.75 eV": 38, "1 eV": 34, "1.25 eV": 28, "1.5 eV": 30, "2 eV": 18, "3 eV": 11, "5 eV": 7.9}, "plasmonic_quality_−ε1/ε2_at_633_nm": 0.21, "colour_CIELAB": {"L*": 77, "a*": 3, "b*": 6, "C*": 6}, "sunlight_absorbed_by_an_opaque_piece_percent": 43, "daylight_through_a_10_nm_film_percent": 28, "absorption_of_a_small_sphere_in_water_um2_per_um3": {"400 to 700 nm": 17, "700 to 1350 nm": 4.8}, "mean_interband_ε2_from_800_to_2500_nm": 32}, "ground_state": {"method": "r²SCAN", "program": "dft", "energy_above_hull_meV_per_atom": 31, "magnetic_order": "ferromagnetic"}, "notes_on_the_results": {"notes": ["The mean ε₁ first rises through zero at 0.72 eV, but with an ε₂ of 42 that is too damped to count as a plasmon. The lowest zero that is sharp, or has little loss, is the plasmon at 12.25 eV.", "Up to 8 eV, the mean ε₂ of the transitions between bands has local peaks of 41 at 0.8 eV and 15 at 4.0 eV. It is already over 1 at 0.3 eV, the lowest energy that is looked at, so no onset is given. A clear window, in which it stays under 1 just above the plasmon, is looked for only where the plasmon lies under 5 eV.", "The absorption of a small sphere of it in water has no strong, clear peak between 0.5 and 5 eV, but rises to 64 μm² per μm³ by 5 eV. The sphere's plasmon needs ε₁ near −3.5 and a small ε₂."]}, "run_times": {"this_property": ["r²SCAN single point with independent-particle optics (4 atoms, 15×15×15 k-mesh, 74 bands, k·p interpolation between the k-points, spin-polarised): 84 s on 4 vCPUs (AMD EPYC)."]}}